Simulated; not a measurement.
{"formula": "NaCaCuF6", "space_group": "P-31c", "property": "relaxed structure and formation energy", "method": {"name": "r²SCAN", "program": "dft", "known_error": "On oxides and halides in our tests, it missed measured formation enthalpies by 0.07 eV per atom and volumes by 1% on average. Its competing phases and elements may have used any of our builds. Put on one zero, their energies agreed within 0.13 meV per atom in nine of ten, but about one magnetic run in fifty ended in another state."}, "notes": ["A learned potential took the relaxation's first steps, and DFT finished it. No distortion of lower symmetry was looked for, except any that an order of spins or orbitals brings, so the crystal may be unstable against one.", "The hull is built from a list of measured and predicted phases of these elements, in the same method. Most of those were relaxed by a learned potential and then loosely by DFT, which in a few left the potential's cell as it was.", "In our tests the cohesive energies of 22 transition metals missed by 0.4 eV per atom on average, and a compound carries its elements' errors in proportion.", "The formation energy is relative to bcc Na, fcc Ca, fcc Cu and F₂ molecules.", "Our list of phases has no other structure of this formula, so none was compared.", "r²SCAN can choose the wrong magnetic order, or give one to a crystal that really has none."], "caution": "Some of these results are doubtful; see the notes after them.", "structure": {"cell": {"a": 5.546, "c": 9.048}, "sites": [["Na", "2b", 0, 0, 0], ["Ca", "2c", "1/3", "2/3", 0.25], ["Cu", "2d", "2/3", "1/3", 0.25], ["F", "12i", 0.0496, 0.3817, 0.634]], "relaxed_in": "r²SCAN", "before_relaxation": {"source": "a calculated one from the Alexandria database", "space_group": "P-31c", "cell": {"a": 5.624, "c": 9.288}, "sites": [["Na", "2b", 0, 0, 0], ["Ca", "2c", "1/3", "2/3", 0.25], ["Cu", "2d", "2/3", "1/3", 0.25], ["F", "12i", 0.0461, 0.3803, 0.6349]]}}, "values": {"formation_energy_eV_per_atom": -2.817, "energy_above_hull_meV_per_atom": 33, "cohesive_energy_eV_per_atom": 4.19, "band_gap_eV": 2.21, "gap_is_direct": false, "least_direct_gap_eV": 2.63, "density_g_per_cm3": 3.31, "volume_Å3_per_atom": 13.39, "magnetic_order": "ferromagnetic", "kind_of_order_is_decided_in_this_method": false, "net_moment_μB_per_formula_unit": 2.0, "dimensions_of_bonding": 3, "is_polar": false, "nearest_neighbours_Å": {"Cu–F": 1.89, "Ca–F": 2.26, "Na–F": 2.33}, "neighbours": {"Na": "6 F at 2.33 Å [NaF₆ octahedron, angles 85 to 95°]", "Ca": "6 F at 2.26 Å [CaF₆ octahedron, angles 71 to 100°]", "Cu": "6 F at 1.89 Å [CuF₆ octahedron]", "F": "1 Cu at 1.89 Å, 1 Ca at 2.26 Å and 1 Na at 2.33 Å"}, "shortest_distances_of_other_pairs_Å": {"Ca–Cu": 3.2, "Na–Ca": 3.92, "Na–Cu": 3.92}, "lowest_mixture_of_other_formulas": [{"formula": "NaCuF4", "space_group": "Cmc2_1", "share_of_atoms": 0.667, "formation_energy_eV_per_atom": -2.153, "structure_is_from": "our own calculations"}, {"formula": "CaF2", "space_group": "Fm-3m", "share_of_atoms": 0.333, "formation_energy_eV_per_atom": -4.245, "structure_is_from": "the Materials Project"}], "energy_above_that_mixture_meV_per_atom": 33}, "notes_on_the_results": {"notes": ["The lowest orders that were compared lie within 1 meV per magnetic atom of each other, so in this method the crystal would order only below about 10 K, if at all, unless other pairs of spins couple more strongly.", "Through its 6 F, Na shares corners with 6 Ca and 6 Cu. Through its 6 F, Ca shares edges with 3 Cu, and corners with 6 Na. Through its 6 F, Cu shares edges with 3 Ca, and corners with 6 Na.", "The magnetic order is undecided, since the lowest states are too close to rank with confidence.", "The gap depends on the order: in r²SCAN and on the same k-points, another state, with opposed spins and no net moment, has a gap that is 0.06 eV wider.", "The band gap runs from the top of the valence bands at a point near k = (0.65, −0.31, 0.33) in the majority spin to the bottom of the conduction bands at a point near k = (0.67, −0.33, 0.31) in the other. At their nearest, the two edges' k-points lie 0.03 Å⁻¹ apart. The least direct gap within one spin lies at a point near k = (0.58, −0.25, 0.4). Here k is in the reciprocal axes of the conventional cell.", "Without a U, the gap in r²SCAN of a compound with moments on an open d shell can be several times too narrow."]}, "run_times": {"relaxation_and_ground_state": ["The learned potential PET-MAD, first guess at the structure, which DFT may not use (18 atoms): 10 s on 4 vCPUs (AMD EPYC).", "r²SCAN single point, 8 runs: from 8 s (18 atoms, 24 k-points, light settings) to 30 s (36 atoms, 12 k-points, spin-polarised, light settings) on 4 vCPUs (Intel Xeon), summing to 2.6 min.", "r²SCAN single point, 3 runs (spin-polarised): from 10 s (36 atoms, 12 k-points, light settings) to 32 s (36 atoms, 98 k-points) on 16 vCPUs (Intel Xeon), summing to 54 s.", "r²SCAN relaxation (18 atoms, 48 k-points, spin-polarised, 6 steps): 11 s on 16 vCPUs (Intel Xeon).", "r²SCAN single point with band energies, 3 runs (18 atoms, 196 k-points, spin-polarised): from 14 s (bands at 14 k-points) to 27 s (bands at 52 k-points) on 16 vCPUs (Intel Xeon), summing to 58 s.", "Together these used 44 vCPU-minutes."]}}